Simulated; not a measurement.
{"formula": "C9H12O3", "space_group": "P-1", "property": "relaxed structure and formation energy", "method": {"name": "r²SCAN+rVV10", "program": "dft", "known_error": "On molecular and organic crystals with hydrogen in our tests, none with a Hubbard U, it put 14 formation energies 0.1 eV per atom below their measured enthalpies, and made volumes 5% too small, on average. Its competing phases and elements may have used any of our builds. Put on one zero, their energies agreed within 0.13 meV per atom in nine of ten, but about one magnetic run in fifty ended in another state."}, "notes": ["The hull is built from a list of measured and predicted phases of these elements, in the same method. Most of those were relaxed by a learned potential and then loosely by DFT, which in a few left the potential's cell as it was.", "The formation energy leaves out zero-point energy, which matters with so much hydrogen.", "The cohesive energy is relative to free atoms, and not to free molecules.", "An organic compound can lie far above the hull and still keep, since its bonds change only over high barriers.", "The groups are judged by their atoms' distances, and leave out bonds to metals.", "A label such as C1 counts that element's sites, in the structure's order.", "The formation energy is relative to graphite, H₂ molecules and O₂ molecules.", "In a crystal of molecules, the gap in r²SCAN+rVV10 was typically 35 to 45% narrower than by G₀W₀ in our tests."], "values": {"formation_energy_eV_per_atom": -0.336, "energy_above_hull_meV_per_atom": 144, "cohesive_energy_eV_per_atom": 4.75, "band_gap_eV": 3.84, "gap_is_direct": true, "least_direct_gap_eV": 3.84, "density_g_per_cm3": 1.41, "volume_Å3_per_atom": 8.27, "magnetic_order": "none", "covalent_groups_of_non_metals_per_formula_unit": {"C9H12O3": 1}, "dimensions_of_bonding": 0, "is_polar": false, "nearest_neighbours_Å": {"C–H": 1.09, "C–O": 1.21}, "neighbours": {"C1": "2 O at 1.21 and 1.34 Å (122° apart) and 1 C at 1.52 Å", "C2": "1 O at 1.21 Å and 2 C at 1.51 and 1.52 Å", "C3 and C8": "1 H at 1.09 Å and 3 C at 1.52 to 1.54 Å", "C4": "1 O at 1.49 Å and 3 C (1 at 1.51, 1 at 1.52 and 1 at 1.53 Å)", "C5 and C9": "2 H at 1.09 to 1.10 Å (108° apart) and 2 C at 1.51 to 1.54 Å (C–C–C 103 to 104°)", "C6 and C7": "3 H at 1.09 Å and 1 C at 1.51 to 1.52 Å", "H1, H2, H3, H4, H5, H6, H7, H8, H9, H10, H11 and H12": "1 C at 1.09 to 1.10 Å", "O1": "2 C at 1.34 and 1.49 Å (111° apart)", "O2 and O3": "1 C at 1.21 Å"}, "lowest_mixture_of_other_formulas": [{"formula": "H2O", "space_group": "R-3", "share_of_atoms": 0.375, "formation_energy_eV_per_atom": -1.067, "structure_is_from": "the Materials Project"}, {"formula": "CH4", "space_group": "I-43m", "share_of_atoms": 0.312, "formation_energy_eV_per_atom": -0.258, "structure_is_from": "the Materials Project"}, {"formula": "C", "share_of_atoms": 0.312}], "energy_above_that_mixture_meV_per_atom": 144}, "measured": ["Measured at 173 K: a = 6.733 Å, b = 8.290 Å, c = 8.591 Å, α = 111.66°, β = 103.57° and γ = 92.81° (Pearson et al., Acta Crystallographica E, 2008; COD 2218666). The relaxed volume is 7.3% smaller. In the measured cell, the relaxed fractional coordinates put the farthest atom 0.59 Å from its measured place.", "Measured: volume 8.92 Å³/atom (173 K, diffraction)."], "structure": {"cell": {"a": 6.727, "b": 7.528, "c": 8.478, "alpha": 107.63, "beta": 99.35, "gamma": 96.89}, "sites": [["C", "2i", 0.0343, 0.1997, 0.2482], ["C", "2i", 0.1516, 0.7467, 1.0144], ["C", "2i", 0.157, 0.859, 0.8924], ["C", "2i", 0.2436, 0.8103, 0.6207], ["C", "2i", 0.3075, 0.6179, 0.9856], ["C", "2i", 0.3048, 0.6689, 0.4766], ["C", "2i", 0.2899, 1.011, 0.6167], ["C", "2i", 0.3243, 0.7994, 0.7965], ["C", "2i", 0.336, 0.6, 0.8066], ["H", "2i", 0.1699, 1.01, 0.9613], ["H", "2i", 0.2592, 0.4858, 1.008], ["H", "2i", 0.2092, 0.4958, 0.7151], ["H", "2i", 0.2333, 0.6804, 0.3557], ["H", "2i", 0.2206, 0.0184, 0.4937], ["H", "2i", 0.2609, 0.5244, 0.4749], ["H", "2i", 0.2308, 0.1098, 0.7137], ["H", "2i", 0.4494, 0.6932, 0.0786], ["H", "2i", 0.4712, 0.6991, 0.493], ["H", "2i", 0.4555, 0.0547, 0.6384], ["H", "2i", 0.4732, 0.8915, 0.8528], ["H", "2i", 0.4791, 0.5567, 0.78], ["O", "2i", 0.018, 0.762, 0.6009], ["O", "2i", 0.0413, 0.7603, 0.1153], ["O", "2i", 0.2105, 0.2137, 0.2333]], "relaxed_in": "r²SCAN+rVV10", "before_relaxation": {"source": "a measured one from the Crystallography Open Database", "space_group": "P-1", "cell": {"a": 6.733, "b": 8.29, "c": 8.591, "alpha": 111.66, "beta": 103.57, "gamma": 92.81}, "sites": [["C", "2i", 0.0389, 0.186, 0.2689], ["C", "2i", 0.1336, 0.7434, 0.988], ["C", "2i", 0.1526, 0.8533, 0.8822], ["C", "2i", 0.2438, 0.8075, 0.6163], ["C", "2i", 0.2824, 0.6109, 0.9558], ["C", "2i", 0.2968, 0.6729, 0.4618], ["C", "2i", 0.304, 0.9937, 0.6334], ["C", "2i", 0.3209, 0.789, 0.7912], ["C", "2i", 0.3258, 0.6008, 0.7854], ["H", "2i", 0.1866, 0.9815, 0.9576], ["H", "2i", 0.2189, 0.4951, 0.9437], ["H", "2i", 0.2186, 0.516, 0.6836], ["H", "2i", 0.227, 0.6878, 0.3553], ["H", "2i", 0.2381, 0.0054, 0.5243], ["H", "2i", 0.2509, 0.5545, 0.4516], ["H", "2i", 0.2582, 0.0767, 0.7285], ["H", "2i", 0.4112, 0.6511, 0.0522], ["H", "2i", 0.4466, 0.6895, 0.4787], ["H", "2i", 0.4545, 0.0191, 0.6583], ["H", "2i", 0.4574, 0.8646, 0.8597], ["H", "2i", 0.4627, 0.5648, 0.7791], ["O", "2i", 0.0153, 0.7771, 0.5821], ["O", "2i", 0.0197, 0.7614, 0.0809], ["O", "2i", 0.2163, 0.1886, 0.2642]]}}, "notes_on_the_results": {"notes": ["DFT reaches this structure both by itself and after a learned potential has taken the relaxation's first steps. No distortion of lower symmetry was looked for, except any that an order of spins or orbitals brings, so the crystal may be unstable against one.", "Its volume ends 7% smaller and its cell's b ends 9% shorter than in the measured structure from which it began. The calculation leaves out thermal and zero-point expansion.", "The strongest bonds, judged by their lengths, form separate C₉H₁₂O₃ groups, and the shortest contact between those is H–O at 2.30 Å. Between atoms other than H it is C–O at 3.16 Å.", "Another structure of this formula, a measured one (COD 2022053) in space group C2/m, made of separate C₆H₈O₂ molecules, lies 11 meV per atom below the crystal. That structure has a formation energy of −0.347 eV per atom and 8.0 Å³ per atom, and is listed with 32 atoms in its primitive cell. On its own mesh of k-points, that structure's gap is 3.4 eV in r²SCAN+rVV10.", "No moments survive from a start with parallel spins.", "The band gap is direct, at the zone-boundary point k = (0.5, 0.5, −0.5). The conduction bands are as low at the zone-boundary point k = (0.5, −0.5, 0), to within 0.01 eV. Here k is in the reciprocal axes of the conventional cell."]}, "run_times": {"relaxation_and_ground_state": ["The learned potential PET-MAD, first guess at the structure, which DFT may not use (48 atoms): 21 s on 4 vCPUs (AMD EPYC).", "r²SCAN+rVV10 single point, 2 runs (48 atoms, 36 k-points, spin-polarised): 14 to 22 s each on 16 vCPUs (Intel Xeon).", "r²SCAN+rVV10 relaxation, 5 runs (48 atoms): from 4 s (30 k-points, 2 steps) to 46 s (36 k-points, 18 steps) on 16 vCPUs, summing to 1.7 min.", "r²SCAN+rVV10 single point with band energies, 3 runs (48 atoms, 30 k-points): from 9 s (bands at 15 k-points) to 25 s (bands at 59 k-points) on 16 vCPUs (Intel Xeon), summing to 49 s.", "Together these used 51 vCPU-minutes."]}}